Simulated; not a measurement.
{"film": "Ir", "face": "Ir(211)", "precursor": "Ir(C2H4)2(acac)", "co_reactants": ["H2"], "abbreviations": {"Hacac": "acetylacetone (enol), C5H8O2", "acac": "acetylacetonate, C5H7O2"}, "about": "A calculated cycle of thermal atomic layer deposition (ALD), in growth on one face of the film itself, so it says nothing of nucleation on another material. Its values are calculated, and use a measurement only where they say so. The precursor and the process may never have been tried, and volatility wasn't calculated. * marks an adsorbed species, (g) a gas and (s) a solid. Formulas show which atoms are joined, and no multiple bonds.", "caveat": "In rev-vdW-DF2's tests of this slab with Cl, CO and an adatom, a finer k-mesh than the energies' moved an energy of adsorption by up to 0.008 eV (0.4%), a wider cell (where the site was the same) by 0.009 eV (0.5%), and more held layers by 0.02 eV (1.2%), where the percentages are of those energies' mean size.", "series": ["Thermal ALD on Ir(211) with H2, in which the metal's precursor changes", "Thermal ALD on Ir(211) from Ir(C2H4)2(acac), in which the co-reactant changes", "Thermal ALD from Ir(C2H4)2(acac) and H2, in which the film or its face changes"], "conditions": "Ir(C2H4)2(acac) at 10 Pa for 2 s, then H2 at 100 Pa for 10 s, each followed by 5 s in vacuum.", "method": {"slab": "The slab was cut from the crystal at rev-vdW-DF2's lattice (a = 3.859 Å), and is 8.5 Å thick, with its lowest 50% of atoms held. It has (111) terraces three atoms wide, between (100) steps.", "dft": "Plane-wave PAW DFT in our DFT code. Each adsorbed fragment and each step was calculated alone on a slab about 11 to 14 Å wide. Learned potentials proposed poses and paths, and rev-vdW-DF2 gave the structures and the adsorbates' harmonic vibrations. r²SCAN+rVV10, optB88-vdW and RPBE are single points on those. optB88-vdW is close kin to rev-vdW-DF2, so their agreement shows little. RPBE has no dispersion, and can leave a molecule unbound on those structures, which acts as a false barrier to its landing, so its kinetics means little for bulky precursors.", "network": "The steps were listed by rule: the loss of each ligand, the scissions of small fragments, chosen transfers of H and of ligands, and the ways to volatile products. A step outside that list may be faster. A metal complex or silane that any of our cycles doses is taken only in the pose in which it lands, even where a step makes it on the face. Some have a form that is lower by 0.2 to about 2 eV, so such a step can be far too slow. A larger ligand breaks down only by the one or two routes that a rough search with the learned potential PET-MAD found easiest, and takes H in one order. That choice matters: for one Ru precursor, adding other cycles' carbon fragments cut the growth 7 to 600 times, and the precursor's own deposition thousands of times.", "rates": "Harmonic transition-state theory, on the adsorbates' own modes less a saddle's lowest, with those under 50 cm⁻¹ raised to that, and ideal gases with their full entropy. There's no tunnelling, and equivalent paths count once. Diffusion and a molecule's landing in its adsorbed state are assumed to have no barrier. An atom joins or leaves a solid, with no barrier, as a bare adatom. On a flat face a lone one usually lies well above the solid, so the last ligand may leave more easily at a real step or island. A metal atom can also do so with one of the face's O, as at a kink, and in a further run with one halogen. Either can give etching, which may or may not be real. Where DFT's layers of a compound film's own elements, or of Al or Zn, gather into islands, atoms also pass straight between those and the solids, which can speed etching as well as growth, though a step's values are a lone adatom's. Other atoms first have to leave theirs.", "simulation": "Our own mean-field rate equations, with 15 sites a nm² and nothing fitted to measurements, ran from the clean face for up to 100 cycles. Residues can go on building up for thousands, so even a growth that isn't marked as still changing may later fall, or stop. By-products never return, one with a metal, Si or B but no C or H leaves no faster than its vapour pressure in that functional allows (where it isn't also a reactant, and the calculated solids and 100 Pa of O2 can make it up; RPBE's is often many powers of ten above the others', and can give false etching), and the face keeps its structure. In a cycle, residues stay on top and block the face, and a solid that their chemical potentials favour is only noted. The precursor was also run by itself, on the steps that all its cycles on this face share, and once more with its metal's carbides, nitrides, oxides and phosphides free to grow and one atomic layer of the film within reach. Any carbon of its own can also become graphite, with no barrier, in a third such run, and in no other. In those three its own O, and its N except on a nitride, are crowded as its other fragments are. No other solid has a surface of its own, so the model can miss the growth of an oxide that ends a real window. The cycles ended sooner only where they repeated exactly, or were very slow to integrate. Any others are marked as still changing if their deposit varied by over 5% plus 0.005 atoms a nm² in the last 30, unless they swing. A swing's mean can depend on the time steps. Bare foreign adatoms that are under 1e-20 a site name no solid, unless the face also holds islands of them, or bare carbon chains.", "crowding": "A fragment's binding weakens as in DFT's layers of it, or of one with the same two or more atoms other than H, and steeply beyond the densest, which a small cell can make too sharp for a large ligand. Any other, and NH3, is raised by the layer's spreading pressure times its van der Waals footprint, and if it's volatile by at most its binding. Any attraction in DFT's layers is left out, unless single atoms gather into islands. A gas with a calculated vapour pressure counts as volatile above 1e-4 Pa, a sharp switch that can itself start or stop the growth. Only this cycle's own layers lend their curves, so another cycle on this face may crowd the same fragment differently. A molecule that may lie on top of the layer takes almost no room, so one that evaporates slowly can pile up past a layer. A metal complex's saddle is raised as its reactants are, and any other by the mean of its two sides. There are no hydrogen bonds between unlike species, so NH3 and H2O are hindered too much. In 5678 of our rev-vdW-DF2 calculations of a fragment or a saddle in a layer of another, made after this rule was chosen, the mean rise was 0.52 eV, and 0.80 eV by this rule, whose mean error was 0.50 eV (77% of the rises' mean size). 40% of those layers were of O, CO, Cl or F, and 75% on pure metals. A full layer can jam, since a step's products need their whole size in it, which can give a false lack of growth. Growth can be very sensitive to those sizes: making one residue 7% smaller cut one cycle's a hundredfold, and giving fragments that differ only in H their own sizes, in place of one, moved some onsets by over 200 K, in several functionals alike. The model also assumes that H crowds only H, that bare metal atoms crowd only each other, that a co-reactant's own O, N, halogen, Si, B, Al or Zn species crowd only each other (but for O beside a halide or oxide precursor), and that all the rest crowd each other. In DFT's layers those groups do crowd each other. The assumption stands in for a real layer's defects and for reactions on top of it, so the groups' amounts can add up to more than a real face holds. One further run has a single group. Where a layer was calculated in two cells, and its lone fragment binds more strongly in the wider one than in the narrower, that gain is left out, as is any smaller repulsion."}, "checks_against_measurements": ["This model missed our pass mark against published processes (70% of each outcome right, and temperatures within 50 K, better than guessing their median and 75% in order). So did an earlier version, whose cases guided its changes. It ran at its own doses, on flat faces, and is fitted to no case, but wasn't built blind to any. Growth counted, self-limited or not, at any temperature that the paper tried, unless one foreign solid stayed favoured. The figures are rev-vdW-DF2's. Its new cases are too few for a pass. Of 6 processes that grew the metal, it grew it in 3, but all of those are just old cases with one more dose. In 6 that grew an oxide or a nitride, it grew no metal, but nothing else either. For 7 precursors, its temperatures of decomposition were a mean 219 K from the published ones (42% of the absolute temperature; +162 K with its sign), or 120 K (23%; +40 K) if their carbon can become graphite, against 85 K for guessing their median. Many of the published ones are only upper bounds, and one is disputed. On the old cases, which are no test of the changes, it grew the metal in 19 of the 24 that did (RPBE in 4, and rev-vdW-DF2 in 2 if every adsorbate crowds every other), and wrongly in 3 of the 11 that didn't. It was off by 78 K (16%; +58 K) in 18 lowest reported temperatures of growth, against 47 K for guessing, and by 267 K (50%; +255 K) in 8 of decomposition, or 126 K (24%; +37 K) with graphite, against 86 K. Temperatures outside 50 to 650 °C count as those ends, and without graphite 9 of the 15 precursors didn't decompose below 650 °C. Most of the processes that grew the metal burn the ligands of Ru, Rh or Ir, and none confirms the model's growth from a chloride, or of a silicide or an aluminide.", "Against the tabulated enthalpies of 26 whole reactions of 12 precursors (halides, carbonyls and RuO₄), for each molecule of precursor, the mean absolute error was 1.57 eV (47% of the mean size) in rev-vdW-DF2, 1.59 (47%) in r²SCAN+rVV10, 1.94 (57%) in optB88-vdW and 1.76 (52%) in RPBE. Every one was too far uphill in every method, so the methods' spread doesn't show this error. VASP repeated three of them in all but RPBE, and was a further 0.05 to 0.36 eV uphill (2% to 13% of the error). In rev-vdW-DF2, 93 differences between them of over 0.3 eV (5.1 on average) were 15% off, and 95% had the right sign. So rev-vdW-DF2 missed our pass mark (0.5 eV and 15%). For 3 that burn two precursors' ligands, the mean absolute error was 5.53 eV (8.9% of the mean size) in rev-vdW-DF2, 4.46 (7.1%) in r²SCAN+rVV10, 5.67 (9.1%) in optB88-vdW and 4.88 (7.8%) in RPBE. So rev-vdW-DF2 missed our pass mark (the same).", "Against 15 barriers of small molecules on Ru, Rh, Ir and NiAl, derived from measurements (three are those of functionals that match molecular beams, one of them RPBE), the mean absolute error was 0.41 eV (46% of the mean size) in rev-vdW-DF2, 0.50 (55%) in r²SCAN+rVV10, 0.35 (39%) in optB88-vdW and 0.16 (18%) in RPBE. On average rev-vdW-DF2 put the 7 from the gas 0.56 eV (77%) too low, the 5 splittings on the surface 0.29 eV (31%) too low and the 3 recombinations 0.28 eV (22%) too high. In rev-vdW-DF2, 29 differences between them of over 0.2 eV (0.87 on average) were 58% off, and 86% had the right sign. So rev-vdW-DF2 missed our pass mark (0.2 eV and 25%, with differences under 50% off and 85% right in sign). RPBE met it. Trends between faces are barely tested. No measured case had a halogen, a precursor or a large ligand, or was on Mo or a silicide.", "Against 9 binding energies of H, O and small molecules on Ru, Rh and Ir, derived from measurements, the mean absolute error was 0.33 eV (29% of the mean size) in rev-vdW-DF2, 0.49 (43%) in r²SCAN+rVV10, 0.33 (29%) in optB88-vdW and 0.29 (25%) in RPBE. In rev-vdW-DF2, all of them were too strong. RPBE's error is mostly that of NH₃ and two alkanes, which it binds too weakly or not at all. In rev-vdW-DF2, 7 differences between them of over 0.2 eV (0.61 on average) were 25% off, and 100% had the right sign. So rev-vdW-DF2 missed our pass mark (0.2 eV and 25%, with differences under 50% off and 85% right in sign). Trends between faces are barely tested. No measured case had a halogen, a precursor or a large ligand, or was on Mo or a compound."], "this_network": {"fragments": 60, "steps": {"with a saddle": 86, "with no saddle on their lowest proposed path": 2}, "layers": 12}, "how_steps_are_given": "Each functional's list is the reaction energy and the barrier (electronic, in eV), and log10 of the rate constant per second at 200, 300 and 400 °C. All are for the bare face, and count from reactants that lie apart, so crowding changes them. A rate is the constant times each reactant's coverage, and a landing's is for one site at its dose's pressure. The bonds and the prefactor are rev-vdW-DF2's, and the prefactor goes with the electronic barrier at 300 °C. The lists of fastest steps rank only scissions, chosen transfers and desorption, and not additions or most other reverse steps, which may be faster.", "cycle": {"simulation": "rev-vdW-DF2's at 300 °C", "outcome": "self-limited growth", "its last cycle's balance for each Ir atom, to two figures, without traces but with side reactions, which an endless supply of gas can make huge": "Ir(C2H4)2(acac)(g) + 3 H2(g) → Ir(s) + 0.091 CH2CO(g) + 1.7 C2H4(g) + 1.9 CO(g) + 3.5 CH4(g)", "route": "One closed route along that cycle's net flows, for one unit of Ir. Others run beside it, so its net reaction needn't be the balance. On balance this route takes up no H2.", "net": {"reaction": "Ir(C2H4)2(acac)(g) → Ir(s) + 13/4 C2H4(g) + 2 CO(g) + 1/2 CH4(g)", "electronic energy, and free energy at 200, 300 and 400 °C with each gas at 1 bar, in eV": {"rev-vdW-DF2": [2.64, -1.31, -2.05, -2.78], "r²SCAN+rVV10": [3.02, -0.93, -1.67, -2.4], "optB88-vdW": [2.54, -1.4, -2.14, -2.88], "RPBE": [1.65, -2.3, -3.04, -3.77]}, "agreement": "The functionals agree on the sign at 300 °C, where they differ by up to 1.37 eV, or 62% of its mean size.", "by_other_methods": {"about": "Enthalpy at 298 K, partly from measurement. The gases and the solid's free atoms are in each method, in Gaussians, with rev-vdW-DF2's vibrations. The atoms condense by their elements' measured enthalpies of sublimation (CRC Handbook, 2000), and a compound forms from its elements in rev-vdW-DF2. It has no spin–orbit coupling, whose lowering of a heavy atom would put deposition further downhill. No rate or simulation uses it. Against the tabulated enthalpies of 12 reductions of gaseous halides and oxides by H₂, the mean absolute error was 0.46 eV (20% of the mean size) in ωB97M-V, 0.55 (23%) in ωB97M(2) and 0.35 (15%) in CCSD(T). So ωB97M-V missed our pass mark (0.5 eV and 15%). On the 26 reactions by which the slabs' methods were checked, the mean absolute error was 0.72 eV (21% of the mean size) in ωB97M-V, 0.85 (25%) in ωB97M(2) and 0.32 (9.4%) in CCSD(T). On the 3 that burn ligands, the mean absolute error was 1.68 eV (2.7% of the mean size) in ωB97M-V, 1.68 (2.7%) in ωB97M(2) and 0.32 (2.1%) in CCSD(T) (on the 1 that gave a value). No scored case had Rh or Ir.", "enthalpy_at_25_°C_eV": {"CCSD(T)": 1.63, "ωB97M-V": 1.6, "ωB97M(2)": 2.25}}}, "doses": [{"dose": "Ir(C2H4)2(acac)", "sum": "Ir(C2H4)2(acac)(g) → Ir(s) + 2 C2H4(g) + 2 CO(g) + 7/2 H2(g) + 3/2 C2*", "steps": [{"step": "Ir(C2H4)2(acac)(g) → Ir(C2H4)2(acac)*", "rev-vdW-DF2": [-3.2, 0.0, 3.6, 3.6, 3.6], "r²SCAN+rVV10": [-3.92, 0.0, 3.6, 3.6, 3.6], "optB88-vdW": [-3.1, 0.0, 3.6, 3.6, 3.6], "RPBE": [-0.46, 0.0, 1.6, 0.8, 0.2]}, {"step": "Ir(C2H4)2(acac)* → Ir(C2H4)2* + acac*", "note": "Its top is the highest of several saddles.", "rev-vdW-DF2": [-2.22, 0.04, 13.0, 13.1, 13.1], "r²SCAN+rVV10": [-2.28, 0.17, 12.3, 12.7, 13.0], "optB88-vdW": [-2.11, 0.0, 13.0, 13.1, 13.1], "RPBE": [-2.51, 0.0, 13.0, 13.1, 13.1], "bonds_at_the_saddle": "Ir–O 2.66 Å", "log10_prefactor": 13.5}, {"step": "acac* → CH3C(CH)O* + CH3CO*", "rev-vdW-DF2": [-0.55, 0.65, 6.5, 7.7, 8.5], "r²SCAN+rVV10": [-0.6, 0.68, 6.2, 7.4, 8.3], "optB88-vdW": [-0.56, 0.64, 6.7, 7.8, 8.6], "RPBE": [-0.72, 0.66, 6.5, 7.6, 8.5], "bonds_at_the_saddle": "C–C 2.10 Å", "log10_prefactor": 13.4}, {"step": "Ir(C2H4)2* → Ir(C2H4)* + C2H4*", "rev-vdW-DF2": [-0.76, 0.13, 11.2, 11.5, 11.7], "r²SCAN+rVV10": [-0.77, 0.11, 11.4, 11.7, 11.8], "optB88-vdW": [-0.78, 0.15, 11.0, 11.3, 11.5], "RPBE": [-0.96, 0.13, 11.2, 11.5, 11.7], "bonds_at_the_saddle": "Ir–C 2.31 Å", "log10_prefactor": 12.6}, {"step": "CH3C(CH)O* → CH3CO* + CH*", "rev-vdW-DF2": [-0.5, 1.0, 2.5, 4.3, 5.5], "r²SCAN+rVV10": [-0.59, 1.05, 2.0, 3.9, 5.2], "optB88-vdW": [-0.44, 1.09, 1.6, 3.5, 4.9], "RPBE": [-0.51, 1.11, 1.4, 3.4, 4.7], "bonds_at_the_saddle": "C–C 1.78 Å", "log10_prefactor": 13.1}, {"step": "Ir(C2H4)* → Ir* + C2H4*", "rev-vdW-DF2": [0.06, 0.67, 5.2, 6.5, 7.3], "r²SCAN+rVV10": [0.06, 0.67, 5.3, 6.5, 7.3], "optB88-vdW": [0.07, 0.67, 5.2, 6.5, 7.3], "RPBE": [0.22, 0.84, 3.5, 5.0, 6.1], "bonds_at_the_saddle": "Ir–C 3.08 Å", "log10_prefactor": 12.4}, {"step": "CH3CO* → CH2CO* + H*", "times": "2", "rev-vdW-DF2": [0.04, 1.0, 3.5, 5.1, 6.2], "r²SCAN+rVV10": [0.0, 0.93, 4.3, 5.7, 6.8], "optB88-vdW": [0.1, 1.11, 2.3, 4.1, 5.4], "RPBE": [0.13, 1.13, 2.2, 4.0, 5.3], "bonds_at_the_saddle": "C–H 1.49 Å", "log10_prefactor": 13.9}, {"step": "CH2CO* → CO* + CH2*", "times": "2", "rev-vdW-DF2": [-1.27, 0.03, 12.3, 12.3, 12.3], "r²SCAN+rVV10": [-1.44, 0.0, 12.6, 12.6, 12.6], "optB88-vdW": [-1.28, 0.05, 12.1, 12.2, 12.2], "RPBE": [-1.38, 0.02, 12.4, 12.4, 12.4], "bonds_at_the_saddle": "C–C 1.54 Å", "log10_prefactor": 12.6}, {"step": "C2H4* → C2H4(g)", "times": "2", "rev-vdW-DF2": [2.01, 2.01, -4.3, -0.7, 1.8], "r²SCAN+rVV10": [2.26, 2.26, -7.0, -2.9, -0.1], "optB88-vdW": [1.94, 1.94, -3.6, -0.1, 2.3], "RPBE": [1.32, 1.32, 3.0, 5.3, 7.0], "log10_prefactor": 17.0}, {"step": "CO* → CO(g)", "times": "2", "rev-vdW-DF2": [2.45, 2.45, -9.7, -5.3, -2.3], "r²SCAN+rVV10": [2.71, 2.71, -12.5, -7.6, -4.2], "optB88-vdW": [2.4, 2.4, -9.1, -4.8, -1.9], "RPBE": [2.14, 2.14, -6.4, -2.6, 0.1], "log10_prefactor": 16.2}, {"step": "CH2* → CH* + H*", "times": "2", "rev-vdW-DF2": [-0.4, 0.49, 8.3, 9.0, 9.6], "r²SCAN+rVV10": [-0.51, 0.47, 8.5, 9.3, 9.8], "optB88-vdW": [-0.3, 0.57, 7.5, 8.4, 9.0], "RPBE": [-0.27, 0.56, 7.5, 8.4, 9.1], "bonds_at_the_saddle": "C–H 1.22 Å", "log10_prefactor": 13.4}, {"step": "CH* → C* + H*", "times": "3/2", "rev-vdW-DF2": [0.05, 0.94, 4.4, 6.0, 7.1], "r²SCAN+rVV10": [-0.08, 0.89, 4.9, 6.4, 7.4], "optB88-vdW": [0.09, 0.99, 3.9, 5.5, 6.7], "RPBE": [0.12, 0.99, 3.9, 5.5, 6.7], "bonds_at_the_saddle": "C–H 1.51 Å", "log10_prefactor": 14.2}, {"step": "CH* + C* → CHC*", "times": "3/2", "rev-vdW-DF2": [-0.23, 1.12, 1.4, 3.5, 4.9], "r²SCAN+rVV10": [-0.16, 1.18, 0.8, 3.0, 4.5], "optB88-vdW": [-0.19, 1.12, 1.4, 3.4, 4.9], "RPBE": [-0.15, 1.17, 0.9, 3.0, 4.5], "bonds_at_the_saddle": "C–C 2.28 Å", "log10_prefactor": 13.3}, {"step": "CHC* → C2* + H*", "times": "3/2", "rev-vdW-DF2": [0.2, 1.07, 3.0, 4.9, 6.1], "r²SCAN+rVV10": [0.09, 1.04, 3.3, 5.1, 6.3], "optB88-vdW": [0.26, 1.13, 2.4, 4.3, 5.7], "RPBE": [0.26, 1.14, 2.4, 4.3, 5.6], "bonds_at_the_saddle": "C–H 1.53 Å", "log10_prefactor": 14.3}, {"step": "2 H* → H2*, with no saddle by assumption", "times": "7/2", "note": "Many starts of H2* fell apart as they relaxed on the learned potential PET-MAD, so the simulation lets it split and rejoin with no saddle, beside any path that has one. DFT didn't test that.", "reaction_energy_eV": {"rev-vdW-DF2": 1.48, "r²SCAN+rVV10": 1.76, "optB88-vdW": 1.35, "RPBE": 1.31}}, {"step": "H2* → H2(g)", "times": "7/2", "rev-vdW-DF2": [0.06, 0.06, 11.6, 11.6, 11.5], "r²SCAN+rVV10": [0.07, 0.07, 11.5, 11.5, 11.4], "optB88-vdW": [0.07, 0.07, 11.4, 11.4, 11.4], "RPBE": [-0.02, 0.0, 12.4, 12.2, 12.1], "log10_prefactor": 12.1}, {"step": "Ir* → Ir(s)", "reaction_energy_eV": {"rev-vdW-DF2": -0.52, "r²SCAN+rVV10": -0.51, "optB88-vdW": -0.49, "RPBE": -0.47}}]}, {"dose": "H2", "sum": "7/2 H2(g) + 3/2 C2* → 5/4 C2H4(g) + 1/2 CH4(g)", "steps": [{"step": "H2(g) → H2*", "times": "7/2", "rev-vdW-DF2": [-0.06, 0.0, 5.8, 5.7, 5.7], "r²SCAN+rVV10": [-0.07, 0.0, 5.8, 5.7, 5.7], "optB88-vdW": [-0.07, 0.0, 5.8, 5.7, 5.7], "RPBE": [0.02, 0.02, 5.8, 5.7, 5.7]}, {"step": "H2* → 2 H*, with no saddle by assumption", "times": "7/2", "note": "Many starts of H2* fell apart as they relaxed on the learned potential PET-MAD, so the simulation lets it split and rejoin with no saddle, beside any path that has one. DFT didn't test that.", "reaction_energy_eV": {"rev-vdW-DF2": -1.48, "r²SCAN+rVV10": -1.76, "optB88-vdW": -1.35, "RPBE": -1.31}}, {"step": "C2* + H* → CHC*", "times": "3/2", "rev-vdW-DF2": [-0.2, 0.87, 3.8, 5.4, 6.6], "r²SCAN+rVV10": [-0.09, 0.95, 2.9, 4.7, 6.0], "optB88-vdW": [-0.26, 0.87, 3.8, 5.4, 6.6], "RPBE": [-0.26, 0.87, 3.8, 5.4, 6.6], "bonds_at_the_saddle": "C–H 1.53 Å", "log10_prefactor": 13.1}, {"step": "CHC* + H* → C2H2*", "times": "1/4", "rev-vdW-DF2": [0.36, 0.86, 3.9, 5.5, 6.6], "r²SCAN+rVV10": [0.43, 0.92, 3.3, 5.0, 6.2], "optB88-vdW": [0.29, 0.86, 3.9, 5.5, 6.6], "RPBE": [0.38, 0.87, 3.8, 5.4, 6.6], "bonds_at_the_saddle": "C–H 1.50 Å", "log10_prefactor": 13.1}, {"step": "C2H2* → 2 CH*", "times": "1/4", "rev-vdW-DF2": [-0.18, 1.13, 1.9, 3.9, 5.3], "r²SCAN+rVV10": [-0.19, 1.16, 1.6, 3.7, 5.1], "optB88-vdW": [-0.19, 1.16, 1.6, 3.6, 5.1], "RPBE": [-0.35, 1.09, 2.3, 4.3, 5.6], "bonds_at_the_saddle": "C–C 2.00 Å", "log10_prefactor": 13.9}, {"step": "CHC* + H* → CH2C*", "times": "5/4", "rev-vdW-DF2": [0.62, 0.89, 3.4, 5.1, 6.3], "r²SCAN+rVV10": [0.75, 0.96, 2.7, 4.5, 5.8], "optB88-vdW": [0.48, 0.89, 3.4, 5.1, 6.3], "RPBE": [0.38, 0.88, 3.5, 5.1, 6.3], "bonds_at_the_saddle": "C–H 1.44 Å", "log10_prefactor": 12.9}, {"step": "CH2C* + H* → CH2CH*", "times": "5/4", "rev-vdW-DF2": [0.17, 0.72, 5.3, 6.7, 7.6], "r²SCAN+rVV10": [0.26, 0.78, 4.6, 6.1, 7.1], "optB88-vdW": [0.08, 0.72, 5.3, 6.6, 7.6], "RPBE": [0.07, 0.78, 4.7, 6.1, 7.2], "bonds_at_the_saddle": "C–H 1.36 Å", "log10_prefactor": 13.0}, {"step": "CH2CH* + H* → C2H4*", "times": "5/4", "rev-vdW-DF2": [0.37, 0.64, 6.0, 7.3, 8.1], "r²SCAN+rVV10": [0.5, 0.7, 5.4, 6.8, 7.7], "optB88-vdW": [0.31, 0.65, 5.9, 7.1, 8.0], "RPBE": [0.34, 0.64, 6.0, 7.2, 8.1], "bonds_at_the_saddle": "C–H 1.53 Å", "log10_prefactor": 12.9}, {"step": "C2H4* → C2H4(g)", "times": "5/4", "values": "as above"}, {"step": "CH* + H* → CH2*", "times": "1/2", "rev-vdW-DF2": [0.4, 0.89, 3.4, 5.1, 6.3], "r²SCAN+rVV10": [0.51, 0.98, 2.4, 4.3, 5.6], "optB88-vdW": [0.3, 0.86, 3.6, 5.3, 6.5], "RPBE": [0.27, 0.84, 3.9, 5.5, 6.7], "bonds_at_the_saddle": "C–H 1.22 Å", "log10_prefactor": 12.9}, {"step": "CH2* + H* → CH3*", "times": "1/2", "rev-vdW-DF2": [0.44, 0.6, 6.7, 7.8, 8.7], "r²SCAN+rVV10": [0.48, 0.63, 6.3, 7.6, 8.4], "optB88-vdW": [0.43, 0.6, 6.6, 7.8, 8.6], "RPBE": [0.4, 0.57, 6.9, 8.1, 8.8], "bonds_at_the_saddle": "C–H 1.57 Å", "log10_prefactor": 13.1}, {"step": "CH3* + H* → CH4*", "times": "1/2", "rev-vdW-DF2": [0.8, 1.03, 2.4, 4.4, 5.9], "r²SCAN+rVV10": [0.94, 1.16, 1.0, 3.3, 4.9], "optB88-vdW": [0.68, 0.98, 2.9, 4.8, 6.2], "RPBE": [0.62, 0.93, 3.4, 5.3, 6.6], "bonds_at_the_saddle": "C–H 1.43 Å", "log10_prefactor": 13.5}, {"step": "CH4* → CH4(g)", "times": "1/2", "rev-vdW-DF2": [0.22, 0.22, 11.6, 11.9, 12.0], "r²SCAN+rVV10": [0.36, 0.36, 10.1, 10.6, 11.0], "optB88-vdW": [0.22, 0.22, 11.6, 11.9, 12.0], "RPBE": [-0.17, 0.0, 13.0, 13.1, 13.1], "log10_prefactor": 13.8}]}]}, "competing_reactions": {"fastest_steps_of_each_reactant_and_ligand": {"Ir(C2H4)2(acac)*": [{"step": "Ir(C2H4)2(acac)* → Ir(C2H4)2* + acac*", "values": "as above"}, {"step": "Ir(C2H4)2(acac)* → Ir(C2H4)(acac)* + C2H4*", "note": "Its top is the highest of several saddles.", "rev-vdW-DF2": [-2.37, 0.22, 11.0, 11.5, 11.8], "r²SCAN+rVV10": [-2.45, 0.33, 9.9, 10.5, 11.0], "optB88-vdW": [-2.33, 0.14, 11.8, 12.2, 12.4], "RPBE": [-2.54, 0.0, 13.0, 13.1, 13.1], "bonds_at_the_saddle": "Ir–C 2.11 Å", "log10_prefactor": 13.4}, {"step": "Ir(C2H4)2(acac)* → Ir(CH3C(O)CC(CH3)O)(C2H4)2* + H*", "rev-vdW-DF2": [-1.66, 0.83, 6.0, 7.5, 8.5], "r²SCAN+rVV10": [-1.76, 0.93, 4.9, 6.6, 7.7], "optB88-vdW": [-1.49, 0.8, 6.4, 7.8, 8.8], "RPBE": [-1.42, 0.57, 8.8, 9.8, 10.5], "bonds_at_the_saddle": "C–H 1.52 Å", "log10_prefactor": 14.8}, {"step": "Ir(C2H4)2(acac)* → Ir(C2H4)2(acac)(g)", "rev-vdW-DF2": [3.2, 3.2, -14.2, -8.2, -4.0], "r²SCAN+rVV10": [3.92, 3.92, -21.9, -14.5, -9.4], "optB88-vdW": [3.1, 3.1, -13.1, -7.3, -3.2], "RPBE": [0.46, 0.46, 13.0, 13.1, 13.1], "log10_prefactor": 19.9}], "H2*": [{"step": "H2* → H2(g)", "values": "as above"}, {"step": "H2* → 2 H*", "rev-vdW-DF2": [-1.48, 0.1, 10.3, 10.5, 10.6], "r²SCAN+rVV10": [-1.76, 0.04, 11.0, 11.0, 11.1], "optB88-vdW": [-1.35, 0.12, 10.1, 10.3, 10.5], "RPBE": [-1.31, 0.23, 9.0, 9.4, 9.6], "bonds_at_the_saddle": "H–H 0.77 Å", "log10_prefactor": 11.4}], "C2H4*": [{"step": "C2H4* → CH2CH* + H*", "rev-vdW-DF2": [-0.37, 0.27, 10.9, 11.2, 11.5], "r²SCAN+rVV10": [-0.5, 0.19, 11.7, 11.9, 12.0], "optB88-vdW": [-0.31, 0.34, 10.1, 10.6, 10.9], "RPBE": [-0.34, 0.3, 10.6, 11.0, 11.2], "bonds_at_the_saddle": "C–H 1.53 Å", "log10_prefactor": 13.6}, {"step": "C2H4* → 2 CH2*", "rev-vdW-DF2": [-0.19, 1.06, 2.4, 4.3, 5.7], "r²SCAN+rVV10": [-0.26, 1.05, 2.5, 4.4, 5.7], "optB88-vdW": [-0.18, 1.08, 2.1, 4.1, 5.5], "RPBE": [-0.22, 1.05, 2.5, 4.4, 5.7], "bonds_at_the_saddle": "C–C 2.05 Å", "log10_prefactor": 13.6}, {"step": "C2H4* → C2H4(g)", "values": "as above"}], "acac*": [{"step": "acac* → CH3C(O)CC(CH3)O* + H*", "rev-vdW-DF2": [-0.38, 0.55, 8.3, 9.2, 9.8], "r²SCAN+rVV10": [-0.44, 0.57, 8.1, 9.0, 9.7], "optB88-vdW": [-0.37, 0.57, 8.2, 9.1, 9.7], "RPBE": [-0.48, 0.51, 8.8, 9.6, 10.1], "bonds_at_the_saddle": "C–H 1.49 Å", "log10_prefactor": 14.1}, {"step": "acac* → CH3C(CH)O* + CH3CO*", "values": "as above"}]}, "the_precursor_alone": {"about": "One dose and purge of the precursor on the clean face at 400 °C, in rev-vdW-DF2's simulation.", "gases_given_off_less_taken_up_per_nm2": {"H2(g)": 12, "CO(g)": 3.4, "Ir(C2H4)2(acac)(g)": -1.7, "C2H4(g)": 0.52, "CH2CO(g)": 0.016, "C2H2(g)": 0.0058}, "left_on_each_nm2": {"C2*": 5.5}, "one_of_its_routes": "Ir(C2H4)2(acac)(g) → Ir(s) + 2 C2H4(g) + 2 CO(g) + 7/2 H2(g) + 3/2 C2*", "steps": [{"step": "Ir(C2H4)2(acac)(g) → Ir(C2H4)2(acac)*", "values": "as above"}, {"step": "Ir(C2H4)2(acac)* → Ir(C2H4)2* + acac*", "values": "as above"}, {"step": "acac* → CH3C(O)CC(CH3)O* + H*", "values": "as above"}, {"step": "CH3C(O)CC(CH3)O* → CH3C(O)CC(CH2)O* + H*", "rev-vdW-DF2": [-0.12, 0.86, 4.5, 5.8, 6.7], "r²SCAN+rVV10": [-0.32, 0.89, 4.1, 5.5, 6.5], "optB88-vdW": [0.01, 0.89, 4.2, 5.6, 6.6], "RPBE": [0.61, 1.15, 1.4, 3.2, 4.6], "bonds_at_the_saddle": "C–H 1.93 Å", "log10_prefactor": 13.4}, {"step": "CH3C(O)CC(CH2)O* → CH3C(O)CC(CH)O* + H*", "rev-vdW-DF2": [-0.3, 0.63, 7.4, 8.3, 9.0], "r²SCAN+rVV10": [-0.48, 0.54, 8.4, 9.1, 9.7], "optB88-vdW": [-0.16, 0.77, 5.9, 7.1, 8.0], "RPBE": [-0.13, 0.81, 5.5, 6.8, 7.7], "bonds_at_the_saddle": "C–H 1.43 Å", "log10_prefactor": 13.9}, {"step": "CH3C(O)CC(CH)O* → CH2C(O)CC(CH)O* + H*", "rev-vdW-DF2": [-0.44, 0.71, 6.0, 7.1, 7.9], "r²SCAN+rVV10": [-0.49, 0.65, 6.6, 7.6, 8.3], "optB88-vdW": [-0.41, 0.79, 5.1, 6.3, 7.2], "RPBE": [-0.4, 0.91, 3.8, 5.3, 6.3], "bonds_at_the_saddle": "C–H 1.37 Å", "log10_prefactor": 13.3}, {"step": "CH2C(O)CC(CH)O* → CH2C(O)CCO* + CH*", "rev-vdW-DF2": [-0.09, 1.33, 0.4, 2.8, 4.5], "r²SCAN+rVV10": [-0.07, 1.38, -0.2, 2.3, 4.1], "optB88-vdW": [-0.05, 1.35, 0.2, 2.6, 4.3], "RPBE": [-0.26, 1.31, 0.6, 3.0, 4.6], "bonds_at_the_saddle": "C–C 2.25 Å", "log10_prefactor": 14.5}, {"step": "Ir(C2H4)2* → Ir(C2H4)* + C2H4*", "values": "as above"}, {"step": "CH2C(O)CCO* → CHC(O)CCO* + H*", "rev-vdW-DF2": [-0.11, 0.64, 8.2, 9.2, 9.9], "r²SCAN+rVV10": [-0.22, 0.67, 7.8, 8.9, 9.6], "optB88-vdW": [-0.02, 0.67, 7.8, 8.9, 9.6], "RPBE": [-0.21, 0.47, 10.0, 10.7, 11.2], "bonds_at_the_saddle": "C–H 1.48 Å", "log10_prefactor": 14.8}, {"step": "CHC(O)CCO* → CHC(C)O* + CO*", "rev-vdW-DF2": [-1.73, 0.51, 8.3, 9.2, 9.9], "r²SCAN+rVV10": [-1.87, 0.59, 7.5, 8.5, 9.3], "optB88-vdW": [-1.75, 0.46, 8.8, 9.6, 10.2], "RPBE": [-2.02, 0.45, 9.0, 9.8, 10.3], "bonds_at_the_saddle": "C–C 1.93 Å", "log10_prefactor": 13.7}, {"step": "CHC(C)O* → CCO* + CH*", "rev-vdW-DF2": [-0.02, 0.92, 4.3, 5.9, 7.1], "r²SCAN+rVV10": [-0.06, 0.97, 3.8, 5.5, 6.7], "optB88-vdW": [0.04, 0.9, 4.4, 6.1, 7.2], "RPBE": [0.0, 0.91, 4.3, 5.9, 7.1], "bonds_at_the_saddle": "C–C 2.20 Å", "log10_prefactor": 14.0}, {"step": "Ir(C2H4)* → Ir* + C2H4*", "values": "as above"}, {"step": "C2H4* → C2H4(g)", "times": "2", "values": "as above"}, {"step": "CCO* → CO* + C*", "rev-vdW-DF2": [-1.06, 0.35, 9.6, 10.2, 10.7], "r²SCAN+rVV10": [-1.23, 0.32, 9.9, 10.5, 10.9], "optB88-vdW": [-1.14, 0.31, 10.0, 10.6, 11.0], "RPBE": [-1.28, 0.14, 11.8, 12.0, 12.2], "bonds_at_the_saddle": "C–C 1.76 Å", "log10_prefactor": 13.3}, {"step": "CO* → CO(g)", "times": "2", "values": "as above"}, {"step": "CH* → C* + H*", "times": "1/2", "values": "as above"}, {"step": "CH* + C* → CHC*", "times": "3/2", "values": "as above"}, {"step": "CHC* → C2* + H*", "times": "3/2", "values": "as above"}, {"step": "2 H* → H2*, with no saddle by assumption", "times": "7/2", "values": "as above"}, {"step": "H2* → H2(g)", "times": "7/2", "values": "as above"}, {"step": "Ir* → Ir(s)", "values": "as above"}]}, "by_thermodynamics": {"about": "Each reactant's most favourable overall reaction by itself or with the film, whatever its rate, among the calculated solids and this network's gases, by rev-vdW-DF2's free energy at 300 °C.", "Ir(C2H4)2(acac)": {"reaction": "Ir(C2H4)2(acac)(g) → Ir(s) + 17/4 C(s) + CO2(g) + 15/4 CH4(g)", "electronic energy, and free energy at 200, 300 and 400 °C with each gas at 1 bar, in eV": {"rev-vdW-DF2": [-4.35, -6.82, -7.28, -7.73], "r²SCAN+rVV10": [-4.37, -6.84, -7.31, -7.76], "optB88-vdW": [-4.28, -6.75, -7.21, -7.66], "RPBE": [-4.21, -6.68, -7.14, -7.59]}, "agreement": "The functionals agree on the sign at 300 °C, where they differ by up to 0.17 eV, or 2% of its mean size."}, "H2": "none"}, "decomposition_in_the_gas": {"method": "Single points in Gaussian bases in our DFT code, on PBE0-D3(BJ) structures, for the single steps that a search with the learned potential OrbMol-v2 found likeliest. Saddles have transition-state theory's rates, and bonds that break without one a ceiling, from rejoining at every collision. The rates are for 10 Pa of the vapour in 100 Pa of N2, and are forward ones alone, so less is lost where the products rejoin. Surfaces, chains and routes of several steps aren't counted, and can be far faster. Against 5 measured rates of silanes' and aluminium alkyls' eliminations at high pressure, the rates were off by a mean factor of 18.1 in ωB97M-V, 19.8 in PBE0-D3(BJ) and 86.0 in r²SCAN-D4. As free-energy barriers, in ωB97M-V, 8 differences between them of over 0.2 eV (0.68 on average) were 29% off, and 100% had the right sign. So ωB97M-V missed our pass mark (tenfold, with differences under 50% off and 85% right in sign). No transition metal's rate was checked, nor the slowing at low pressure. These rates aren't in the simulation.", "Ir(C2H4)2(acac)": {"no_result": "It isn't given here."}, "H2": {"fastest_at_400_°C": "H2 → 2 H", "log10 of a ceiling on the calculated channels' forward rate per second at 200, 300 and 400 °C": {"ωB97M-V": [-39.8, -31.6, -25.8], "PBE0-D3(BJ)": [-38.0, -30.1, -24.5], "r²SCAN-D4": [-39.4, -31.3, -25.6], "ωB97M(2)": [-39.8, -31.6, -25.8], "CCSD(T)": [-40.2, -31.9, -26.1]}}}}, "simulated_growth": {"about": "Simulated every 25 °C. Growth is the metal's atoms a nm² in the last cycle, and counts from 0.15. It's unlimited, as in chemical vapour deposition, if it's over 30 or if a dose of the precursor by itself still deposits over a quarter as much after 200 to 1,900 s of it, on the shared steps, which lack any traps or routes that this cycle's add. That deposit may then still be changing, by tenfold or more. What one reactant deposits otherwise is named at about that share, and etching is a net loss of the metal. Such rates assume an endless supply of gas. Self-limited growth needn't be saturated, since the cycle may clear the residues that stop a reactant by itself. A window is where growth is self-limited, the metal's share of the deposit is within 9 at.% of the film's, the precursor doesn't go on depositing with its residues, and no foreign solid is named. One is named only if it's favoured at the end of every dose (in unlimited growth, of the precursor's), among the elements and the incomplete set of compounds, nearly all binary, that were calculated. The face also has to hold over one atom a nm² of each of its foreign elements, even if only in whole ligands, so a solid may be favoured within a window too. Of several, the one that gains most for each of its atoms is named, though another may be more stable. All four functionals put every checked deposition from a halide, a carbonyl or RuO4 too far uphill, by about half of its enthalpy's mean size, so a lack of growth, or etching, may be false even where they agree.", "doubt": "In the model all sites are alike, and each fragment and top has the best place that was found, so on this face every site can act as the step's edge, and the terraces have no paths of their own. The precursor's carbon has no sink in the model's main runs, so any that stays shuts the face, and limits the growth by assumption. A lack of deposition by the precursor alone, or a window's upper end, is therefore no sign that it's stable. In the other limit, if its carbon can also become graphite with no barrier, which may be too easy, the precursor alone first goes on depositing at 200 °C in rev-vdW-DF2. Only bare C atoms and chains become graphite, so any other fragments can jam the face, and delay that by over 100 K.", "rev-vdW-DF2": {"outcomes": {"50 to 125 °C": "no growth of Ir, with solid C favoured", "150 to 175 °C": "self-limited growth, with solid C favoured", "200 to 650 °C": "self-limited growth"}, "°C": [100, 150, 200, 250, 300, 350, 400], "Ir in a cycle": [0.035, 0.69, 3.0, 2.2, 1.9, 1.8, 1.7], "Ir from the precursor alone, with no sink for its carbon": [0, 0, 0, 0, 0, 0, 0], "Ir from the precursor alone, if its residues can form solids, and its carbon graphite, with no barrier": [0, 0.017, 5.7, 8.9, 83, 1200, 8700], "still_changing_in_the_last_cycle": "125 °C", "C left in broken ligands by its first dose": [15, 15, 14, 12, 11, 11, 11], "at_125_°C_where_the_cycles_give_no_growth": {"left_on_each_nm2": {"H*": 5.5, "CH3C(CH)O*": 5.4, "CHC(C)O*": 0.22, "CH*": 0.059}, "most_limiting_step": "CH3C(CH)O* → CH3CO* + CH*, in the dose and purge of H2. Its barrier on the bare face is 1.00 eV. Made ten times faster both ways, it raises the growth a few cycles later from 0.027 to 0.073, the most of 21 tried that pile up no residue. Over the last 20 of 200 more cycles the mean growth is 0.11 with that haste, and 0.023 without."}}, "r²SCAN+rVV10": {"outcomes": {"50 to 150 °C": "no growth of Ir, with solid C favoured", "175 °C": "self-limited growth, with solid C favoured", "200 to 650 °C": "self-limited growth"}, "°C": [100, 150, 200, 250, 300, 350, 400], "Ir in a cycle": [0.053, 0.06, 2.9, 2.6, 2.2, 1.9, 1.9], "Ir from the precursor alone, with no sink for its carbon": [0, 0, 0, 0, 0, 0, 0], "Ir from the precursor alone, if its residues can form solids, and its carbon graphite, with no barrier": [0, 0, 0.027, 6.0, 8.1, 61, 810], "still_changing_in_the_last_cycle": "100 °C", "C left in broken ligands by its first dose": [15, 14, 15, 14, 12, 11, 11], "at_150_°C_where_the_cycles_give_no_growth": {"left_on_each_nm2": {"H*": 5.6, "CH3C(CH)O*": 4.5, "CHC(C)O*": 0.85, "CO*": 0.25}, "most_limiting_step": "CO* → CO(g), in the dose and purge of Ir(C2H4)2(acac). Its barrier on the bare face is 2.71 eV. Made ten times faster both ways, it raises the growth a few cycles later from 0.06 to 0.099, the most of 23 tried that pile up no residue. Over the last 20 of 200 more cycles the mean growth is 0.15 with that haste, and 0.055 without."}}, "optB88-vdW": {"outcomes": {"50 to 150 °C": "no growth of Ir, with solid C favoured", "175 °C": "self-limited growth, with solid C favoured", "200 to 650 °C": "self-limited growth"}, "°C": [100, 150, 200, 250, 300, 350, 400], "Ir in a cycle": [0, 0.13, 3.1, 2.3, 2.1, 2.0, 1.9], "Ir from the precursor alone, with no sink for its carbon": [0, 0, 0, 0.014, 0.017, 0.025, 0.064], "Ir from the precursor alone, if its residues can form solids, and its carbon graphite, with no barrier": [0, 0.005, 0.017, 9.7, 22, 330, 3900], "earlier_cycles_that_did_grow_where_the_last_doesn't,_if_ten_or_more": {"150 °C": 19}, "C left in broken ligands by its first dose": [16, 16, 15, 12, 11, 11, 11], "at_150_°C_where_the_cycles_give_no_growth": {"left_on_each_nm2": {"CH3C(CH)O*": 5.4, "H*": 5.2, "CO*": 0.2, "CH*": 0.12}, "most_limiting_step": "CH3C(CH)O* → CH3CO* + CH*, in the dose and purge of H2. Its barrier on the bare face is 1.09 eV. Made ten times faster both ways, it raises the growth a few cycles later from 0.13 to 1, the most of 16 tried that pile up no residue. Over the last 20 of 200 more cycles the mean growth is 1.1 with that haste, and 0.13 without."}}, "RPBE": {"outcomes": {"50 to 250 °C": "no growth of Ir", "275 to 650 °C": "self-limited growth"}, "°C": [100, 150, 200, 250, 300, 350, 400], "Ir in a cycle": [0.018, 0.015, 0.028, 0.076, 0.27, 0.45, 0.47], "Ir from the precursor alone, with no sink for its carbon": [0.014, 0.013, 0.011, 0.011, 0.011, 0.011, 0.012], "Ir from the precursor alone, if its residues can form solids, and its carbon graphite, with no barrier": [0.015, 0.013, 0.016, 0.051, 0.23, 0.89, 2.3], "earlier_cycles_that_did_grow_where_the_last_doesn't,_if_ten_or_more": {"175 °C": 13}, "C left in broken ligands by its first dose": [7.2, 6.9, 5.2, 4.6, 3.9, 3.2, 3.3], "at_250_°C_where_the_cycles_give_no_growth": {"left_on_each_nm2": {"CO*": 2.8}, "most_limiting_step": "CO* → CO(g), in the dose and purge of H2. Its barrier on the bare face is 2.14 eV. Made ten times faster both ways, it raises the growth a few cycles later from 0.076 to 0.2, the most of 29 tried that pile up no residue. Over the last 20 of 200 more cycles the mean growth is 0.2 with that haste, and 0.076 without."}}, "rev-vdW-DF2, if every adsorbate crowds every other": {"50 to 100 °C": "no growth of Ir, with solid C favoured", "125 to 200 °C": "self-limited growth, with solid C favoured", "225 to 650 °C": "self-limited growth"}}, "one_simulated_cycle": {"about": "Cycle 3 of rev-vdW-DF2's simulation at 300 °C, on each nm². Only the largest amounts are given.", "doses": [{"dose": "Ir(C2H4)2(acac)", "gases_given_off_less_taken_up": {"H2(g)": 12, "CO(g)": 3.5, "Ir(C2H4)2(acac)(g)": -1.9, "C2H4(g)": 0.91, "CH2CO(g)": 0.17, "C2H2(g)": 0.027, "CH3CHO(g)": 0.023}, "left_after_its_purge": {"C2*": 5.3, "CHC*": 0.21, "H*": 0.15}}, {"dose": "H2", "gases_given_off_less_taken_up": {"H2(g)": -17, "CH4(g)": 6.5, "C2H4(g)": 2.2}, "left_after_its_purge": {}}]}, "simulated_window_up_to_400_°C": {"rev-vdW-DF2": "200 to 400 °C", "r²SCAN+rVV10": "200 to 400 °C", "optB88-vdW": "200 to 400 °C", "RPBE": "275 to 400 °C", "agreement": "All have one, and share 275 to 400 °C.", "rev-vdW-DF2, if every adsorbate crowds every other": "225 to 400 °C", "what the precursor's own deposition leaves of each window if its carbon can also become graphite with no barrier": {"rev-vdW-DF2": "none", "r²SCAN+rVV10": "200 °C", "optB88-vdW": "200 °C", "RPBE": "275 °C"}, "caveat": "Within rev-vdW-DF2's window, a long dose of the precursor by itself favours solid C. It might go on decomposing on that solid, which the model can't show, so a real window may end far lower.", "solids_within_a_cycle": "At 300 °C rev-vdW-DF2 favours solid C after Ir(C2H4)2(acac), by 1.07 eV an atom. The model keeps such atoms on top, for another dose to remove, so a real film may be less pure, or that solid.", "self-limited growth, without the window's other conditions": {"rev-vdW-DF2": "150 to 400 °C", "r²SCAN+rVV10": "175 to 400 °C", "optB88-vdW": "175 to 400 °C", "RPBE": "275 to 400 °C"}}}